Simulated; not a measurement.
{"formula": "Ag2CoF6", "space_group": "P4_2/mnm", "property": "magnetic ordering temperature, exchange couplings and magnons", "method": {"name": "r²SCAN linear response, with a classical Monte Carlo", "program": "The DFT code and UppASD 6.0.2"}, "notes": ["These values belong to the calculated collinear order, which may well not be the real one, and another order would have others.", "The spins are turned slightly, with all the electrons free to relax, and the energy is mapped on E = −Σ J e·e over pairs of unit vectors, so a positive J favours parallel spins.", "The response leaves out the U with which the crystal was relaxed.", "The model leaves out anisotropy, which can hold a collinear order against a small gain.", "The Curie–Weiss temperature is much rougher than an ordering temperature, and can have the wrong sign where couplings compete.", "A coupling's neighbours are the number of such pairs that an atom of its first site has, on average.", "An element's sites are numbered as they come in the structure.", "The remaining notes are on the crystal's structure and ground state.", "r²SCAN+U can choose the wrong magnetic order, or give one to a crystal that really has none."], "caution": "Some of these results are doubtful; see the notes after them.", "values": {"curie_temperature_K": null, "mean_field_temperature_K": null, "curie_weiss_temperature_K": 141, "model_keeps_the_order": false, "magnon_bandwidth_meV": null, "mean_spins_with_what_they_induce_μB": {"Co": 3.0}, "chief_couplings": [{"pair": "Co–Co", "distance_Å": 4.93, "neighbours": 4, "J_meV": 5.0}, {"pair": "Co–Co", "distance_Å": 6.21, "neighbours": 8, "J_meV": -1.6}, {"pair": "Co–Co", "distance_Å": 6.97, "neighbours": 2, "J_meV": 10.3}, {"pair": "Co–Co", "distance_Å": 6.97, "neighbours": 2, "J_meV": -0.9}, {"pair": "Co–Co", "distance_Å": 9.34, "neighbours": 16, "J_meV": 0.6}]}, "structure": {"cell": {"a": 4.931, "c": 10.278}, "sites": [["Ag", "4e", 0, 0, 0.3369], ["Co", "2a", 0, 0, 0], ["F", "4f", 0.2638, 0.2638, 0], ["F", "8j", 0.3114, 0.3114, 0.3574]], "relaxed_in": "r²SCAN+U (U = 2.3 eV on Co)", "starting_structure": "a guess, made by putting other elements into another crystal's structure, and relaxing or resizing it with learned potentials"}, "ground_state": {"method": "r²SCAN+U", "program": "dft", "energy_above_hull_meV_per_atom": 24, "magnetic_order": "ferrimagnetic", "kind_of_order_is_decided_in_this_method": false}, "notes_on_the_results": {"notes": ["An oxide or a halide without a gap is often a false metal, whose couplings can be far from the real crystal's.", "In this calculation it is a metal. The moments on Ag (0.25 μB) and F1 (0.15 μB) count as induced, and not as spins. Induced moments are by Hirshfeld's partitioning.", "All of one atom's couplings add up to: Co +36.4 meV. The model fades them out between 12 and 24 Å, and each sum is of the faded ones, though the chief couplings are given whole.", "Cooled in UppASD, the model ends in another collinear order, 2.8 meV per spin below this order. That gain is 13.3% of the cooled state's energy. In that state the Co–Co pairs at 6.21 Å that are parallel in this order have a mean cosine of −1.00, and the Co–Co pairs at 9.34 Å that are parallel in this order have a mean cosine of −1.00.", "In a classical Monte Carlo (UppASD) the cooled state orders at 99 K, against 162 K in mean field. Since that state isn't the collinear order that was calculated, neither of its temperatures is given as a value. Couplings from small turns may not hold so far from the calculated order, so they suggest only that turning some spins would lower it.", "The response is on a k-mesh of 432 points, with a smearing of 0.1 eV.", "A metal's distant couplings converge slowly. In our test on 142 metals of up to 16 atoms, by the force theorem, a k-mesh 1.5 times as fine, with the couplings faded out by 36 Å, changed the mean-field temperature by a median 1%. It changed those stiffnesses and magnon speeds that we would give as values by a median 3%, and one in ten by over 14%, and it reversed the order's stability against small turns in 9 of the metals.", "The remaining notes are on the crystal's structure and ground state.", "Learned potentials relaxed some other structures of this formula and put them higher, and DFT didn't calculate them, so one may still be lower.", "The magnetic order is undecided, since the lowest states are too close to rank with confidence.", "The crystal comes out as a metal with its U, which suits insulators: a U favours moments, and an order of charges or orbitals that would open a gap can be missed."]}, "run_times": {"this_property": ["r²SCAN single point (18 atoms, 64 k-points, spin-polarised, light settings): 26 s on 4 vCPUs (AMD EPYC).", "r²SCAN single point with exchange couplings (18 atoms, 432 k-points, spin-polarised): 10 min on 8 vCPUs (Intel Xeon).", "UppASD, classical Heisenberg Monte Carlo temperature scan with the model's ground state (2 spins and 472 couplings per cell, supercells of some thousands of spins): 9.5 min on 2 vCPUs (Intel Xeon).", "Together these used 1.7 vCPU-hours."]}}